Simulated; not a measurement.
{"formula": "C18H17BrN2O2", "space_group": "P2_1", "property": "effective masses", "method": {"name": "r²SCAN+rVV10 without spin–orbit coupling or phonons, as the bare bands' conductivity masses, averaged over each edge's carriers at 300 K", "program": "The DFT code and BoltzTraP2 26.3.1"}, "notes": ["A carrier's mass is the harmonic mean over directions.", "The distance to the next band is the least at one k-point, among the states within 0.1 eV of the edge.", "A density-of-states mass gives the effective density of states at 300 K, and can lie under the conductivity mass where a band isn't parabolic.", "Values are capped at 50 mₑ. A heavier mass is only rough, and the interpolation's noise can make it far too light.", "Coordinates of k are in the reciprocal axes of the conventional cell.", "The remaining notes are on the crystal's structure and ground state.", "In a crystal of molecules, the gap in r²SCAN+rVV10 was typically 35 to 45% narrower than by G₀W₀ in our tests."], "values": {"electron_mass_mₑ": 8.4, "electron_masses_by_direction_mₑ": {"along a": 3.6, "along b": 17, "normal to the ab plane": 37}, "electron_density_of_states_mass_mₑ": 5.0, "effective_density_of_conduction_states_at_300_K_per_cm3": 2.8e+20, "conduction_bottom_at": "zone-boundary point k = (0, 0, 0.5)", "distance_to_the_next_conduction_band_eV": 0.0, "hole_mass_mₑ": 9.7, "hole_masses_by_direction_mₑ": {"along a": 4.1, "along b": 15, "normal to the ab plane": "over 50"}, "hole_density_of_states_mass_mₑ": 6.2, "effective_density_of_valence_states_at_300_K_per_cm3": 3.9e+20, "valence_top_at": "zone-boundary point k = (0.5, 0, −0.5)", "distance_to_the_next_valence_band_eV": 0.0}, "structure": {"cell": {"a": 4.398, "b": 9.325, "c": 18.249, "beta": 94.63}, "sites": [["C", "2a", 0.0085, 0, 0.05], ["C", "2a", 0.0185, 0.5613, 0.8814], ["C", "2a", 0.1349, 0.9256, 0.5748], ["C", "2a", 0.1155, 0.5115, 0.6984], ["C", "2a", 0.1635, 0.005, 0.1861], ["C", "2a", 0.1595, 0.553, 0.0121], ["C", "2a", 0.1439, 0.2068, 0.8193], ["C", "2a", 0.1619, 0.3121, 0.7659], ["C", "2a", 0.2158, 0.6771, 0.8754], ["C", "2a", 0.2455, 0.3849, 0.5289], ["C", "2a", 0.2985, 0.0794, 0.8102], ["C", "2a", 0.3056, 0.4233, 0.6625], ["C", "2a", 0.3587, 0.6671, 0.0056], ["C", "2a", 0.3365, 0.294, 0.7043], ["C", "2a", 0.3861, 0.7291, 0.937], ["C", "2a", 0.4414, 0.4575, 0.592], ["C", "2a", 0.4655, 0.0608, 0.7487], ["C", "2a", 0.4914, 0.1647, 0.6957], ["H", "2a", -0.0719, 0.4739, 0.3742], ["H", "2a", 0.0108, 0.2218, 0.8662], ["H", "2a", 0.0766, 0.5792, 0.4987], ["H", "2a", 0.0341, 0.6178, 0.6838], ["H", "2a", 0.1341, 0.505, 0.0654], ["H", "2a", 0.1654, 0.9117, 0.0446], ["H", "2a", 0.3687, -0.0425, 0.5669], ["H", "2a", 0.1246, 0.8095, 0.5791], ["H", "2a", 0.2991, 0.0902, 0.2137], ["H", "2a", 0.2376, 0.726, 0.8221], ["H", "2a", 0.3233, 0.9224, 0.1709], ["H", "2a", 0.286, -0.0066, 0.8497], ["H", "2a", 0.3311, 0.9086, 0.4077], ["H", "2a", 0.3788, 0.6464, 0.3514], ["H", "2a", 0.4248, 0.1388, 0.4539], ["H", "2a", 0.4942, 0.7071, 0.0535], ["H", "2a", 0.4566, 0.3173, 0.0682], ["O", "2a", 0.2536, 0.2525, 0.5218], ["O", "2a", 0.4526, 0.6081, 0.5855], ["N", "2a", 0.0275, 0.4447, 0.7604], ["N", "2a", 0.07, 0.4729, 0.4864], ["Br", "2a", 0.3475, 0.3789, 0.2639]], "relaxed_in": "r²SCAN+rVV10", "starting_structure": "a measured one from the Crystallography Open Database"}, "ground_state": {"method": "r²SCAN+rVV10", "program": "dft", "energy_above_hull_meV_per_atom": 209, "magnetic_order": "none"}, "notes_on_the_results": {"notes": ["Holes, whose edge lies at the zone-boundary point k = (0.5, 0, −0.5): 4.13 mₑ along a, 15.1 along b and 370 normal to the ab plane, with a harmonic mean of 9.66. Their density-of-states mass, with all bands and valleys, is 6.20 mₑ. At the edge's own wavevector, the next band lies 0.03 eV lower. Among the states within 0.1 eV of the edge, that vertical distance falls to zero.", "The remaining notes are on the crystal's structure and ground state.", "Its volume ends 6% smaller than in the measured structure from which it began. The calculation leaves out thermal and zero-point expansion."], "on_the_method": {"known_error": "We have no test on crystals of molecules or on bands as narrow as its electrons' and holes', whose masses depend strongly on the functional, and whose real carriers often hop as small polarons."}}, "run_times": {"this_property": ["r²SCAN+rVV10 single point with band energies, 4 runs (80 atoms, 16 k-points): from 21 s (bands at 28 k-points) to 7.3 min (bands at 320 k-points) on 16 vCPUs, summing to 14 min.", "BoltzTraP2, band interpolation and Boltzmann transport (80 atoms, 9 bands, 122 irreducible k-points): 4 s on 4 vCPUs (AMD EPYC).", "Together these used 3.8 vCPU-hours."]}}